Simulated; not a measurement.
{"formula": "V3O5", "space_group": "P2/c", "property": "relaxed structure and formation energy", "method": {"name": "r²SCAN+U (U = 1 eV on V)", "program": "dft", "known_error": "On oxides and halides with a U in our tests, it missed measured formation enthalpies by 0.03 eV per atom and volumes by 1% on average. Its competing phases and elements may have used any of our builds. Put on one zero, their energies agreed within 0.13 meV per atom in nine of ten, but about one magnetic run in fifty ended in another state."}, "notes": ["The hull is built from a list of measured and predicted phases of these elements, in the same method. Most of those were relaxed by a learned potential and then loosely by DFT, which in a few left the potential's cell as it was.", "The energies of the metals with a U, and of O₂, F₂ and Cl₂, each have a shift that is fitted to measured formation enthalpies.", "A label such as V1 counts that element's sites, in the structure's order.", "The formation energy is relative to V's fitted energy and O₂'s fitted energy.", "In our tests on oxides, the gap in r²SCAN with a U missed measured ones by 0.5 eV on average, and was about as often too wide as too narrow.", "r²SCAN+U can choose the wrong magnetic order, or give one to a crystal that really has none.", "With a U, an order of the d orbitals can distort a crystal far more than it really does."], "caution": "Some of these results are doubtful; see the notes after them.", "structure": {"cell": {"a": 9.862, "b": 5.083, "c": 6.96, "beta": 109.14}, "sites": [["V", "2a", 0, 0, 0], ["V", "2b", 0.5, 0.5, 0], ["V", "4g", 0.1301, 0.495, 0.4082], ["V", "4g", 0.3662, 0.0032, 0.0916], ["O", "2e", 0, 0.1853, 0.25], ["O", "2f", 0.5, 0.2951, 0.25], ["O", "4g", 0.0781, 0.3413, 0.6357], ["O", "4g", 0.1992, 0.15, 0.0345], ["O", "4g", 0.3142, 0.3404, 0.4777], ["O", "4g", 0.4181, 0.1509, 0.863]], "relaxed_in": "r²SCAN+U (U = 1 eV on V)", "before_relaxation": {"source": "a calculated one from the Materials Project", "space_group": "C2/c", "cell": {"a": 10.049, "b": 4.983, "c": 7.021, "beta": 112.15}, "sites": [["V", "4a", 0, 0, 0], ["V", "8f", 0.1293, 0.4952, 0.2199], ["O", "4e", 0, 0.8056, 0.25], ["O", "8f", 0.0809, 0.3416, 0.4442], ["O", "8f", 0.1932, 0.1497, 0.1621]]}}, "values": {"formation_energy_eV_per_atom": -2.521, "energy_above_hull_meV_per_atom": 0, "band_gap_eV": 0.56, "gap_is_direct": false, "least_direct_gap_eV": 0.63, "density_g_per_cm3": 4.69, "volume_Å3_per_atom": 10.3, "magnetic_order": "ferromagnetic", "kind_of_order_is_decided_in_this_method": null, "net_moment_μB_per_formula_unit": 5.0, "dimensions_of_bonding": 3, "is_polar": false, "nearest_neighbours_Å": {"V–O": 1.73}, "neighbours": {"V1, V2 and V3": "6 O at 1.89 to 2.14 Å [VO₆ octahedron, uneven bonds, angles 76 to 110°]", "V4": "6 O at 1.73 to 2.19 Å [VO₆ octahedron, uneven bonds, angles 76 to 109°]", "O1, O2, O3 and O6": "4 V at 1.95 to 2.19 Å", "O4": "3 V (1 at 1.73, 1 at 2.03 and 1 at 2.05 Å)", "O5": "3 V (1 at 1.89, 1 at 1.92 and 1 at 1.96 Å)"}, "shortest_distances_of_other_pairs_Å": {"V–V": 2.78}, "lowest_mixture_of_other_formulas": [{"formula": "V4O7", "space_group": "P-1", "share_of_atoms": 0.688, "formation_energy_eV_per_atom": -2.505, "structure_is_from": "the Materials Project"}, {"formula": "V2O3", "space_group": "C2/c", "share_of_atoms": 0.312, "formation_energy_eV_per_atom": -2.517, "structure_is_from": "the Materials Project"}], "energy_above_that_mixture_meV_per_atom": -12}, "measured": ["Measured at an unlisted temperature: a = 9.859 Å, b = 5.042 Å, c = 6.991 Å and β = 109.48° (Åsbrink, Acta Crystallographica B 36, 1332, 1980; COD 2106479). The relaxed volume is 0.6% larger. In the measured cell, the relaxed fractional coordinates put every atom within 0.03 Å of its measured place.", "The measured magnetic order is antiferromagnetic, at low temperature (quoted by Hu et al., Chemical Reviews, 2023).", "The measured ordered moment of its V atoms is 1.28 μB, the largest among four V sites, at 1.5 K, by neutron diffraction, on a powder (Aguilar-Maldonado et al., Chemistry of Materials, 2022).", "The measured Néel temperature is 75 K (quoted by Baldassarre et al., arXiv:cond-mat/0701742, 2007).", "The measured pressure of the first change of structure is about 6.3 GPa, to the I2/c structure, by x-ray diffraction (quoted by Baldassarre et al., arXiv:cond-mat/0701742, 2007).", "A real order can be non-collinear, or repeat over a longer distance than any of the few arrangements that are calculated.", "An ordered moment that is measured by neutrons includes the orbital part, and in an antiferromagnet is lowered by zero-point fluctuations of the spins, while a calculated one is the spin within a sphere.", "Measured: density 4.73 g/cm³.", "Measured: density 4.72 g/cm³ (low-temperature phase, 298 K, calculated from X-ray cell).", "Measured: density 4.76 g/cm³ (Magnéli phase).", "Measured: formation enthalpy -462 kcal/mol (298 K).", "Measured: formation enthalpy -1933 kJ/mol (298 K).", "Measured: formation enthalpy -1942.7 kJ/mol, or -2.5168 eV/atom (298 K).", "Measured: optical gap 0.62 eV (semiconducting low-temperature phase, single crystal, 296 K, direct-transition plot, approximate, reflectance).", "Measured: optical gap 0.62 eV (298 K).", "Measured: optical gap 0.62 eV (monoclinic, low-temperature, below the 430 K transition, optical data).", "Measured: volume 10.24 Å³/atom (diffraction)."], "notes_on_the_results": {"notes": ["A learned potential took the first steps in at least one of the crystal's relaxations, and DFT finished the one that gave this structure. The crystal may be unstable against a distortion of lower symmetry.", "The starting structure has space group C2/c with 16 atoms in the primitive cell.", "Through their 6 O, V1 and V2 each share edges with 4 V, and corners with 8 V (V–O–V 118 to 139°). Through their 6 O, V3 and V4 each share a face with 1 V, edges with 3 V, and corners with 7 V (V–O–V 123 to 139°).", "Another structure of this formula, in space group P-1, lies 2 meV per atom above the crystal, which counts as a tie, and has nearly the same volume.", "Occupations of the d shells' natural orbitals, out of 1 for each spin, with U = 1 eV on V: V1, majority 0.96, 0.93, 0.30, 0.23, 0.18 and minority 0.23, 0.19, 0.09, 0.08, 0.07; V2, majority 0.96, 0.94, 0.30, 0.23, 0.18 and minority 0.22, 0.20, 0.10, 0.07, 0.06; V3, majority 0.96, 0.92, 0.28, 0.24, 0.21 and minority 0.22, 0.19, 0.12, 0.08, 0.07; V4, majority 0.96, 0.38, 0.34, 0.30, 0.25 and minority 0.28, 0.25, 0.17, 0.15, 0.09.", "The electrons with a U may settle in several states, and this is the lowest that a search found in this cell. The orbitals with a U have less symmetry than the starting structure, and the atoms were free to follow.", "The band gap is indirect, from a point near k = (0.44, 0.5, −0.3) to Γ. Both edges of the gap belong to the majority spin. The least direct gap within one spin lies at a point near k = (0, 0.11, 0). Here k is in the reciprocal axes of the conventional cell.", "The search for the ground state also went on from the structure and moments of another calculation of this crystal, which had ended lower than its usual starts, and whose times aren't counted here. That calculation began from the measured structure, so the agreement with it isn't a prediction.", "An antiferromagnet with a longer period may be lower."]}, "run_times": {"relaxation_and_ground_state": ["r²SCAN+U single point, 9 runs: from 11 s (16 atoms, 60 k-points, spin-polarised) to 3.4 min (32 atoms, 120 k-points, spin-polarised) on 4 vCPUs, summing to 9.1 min.", "r²SCAN+U single point, 68 runs: from 7 s (16 atoms, 200 k-points, spin-polarised, light settings) to 1.7 min (32 atoms, 120 k-points, spin-polarised, light settings) on 16 vCPUs, summing to 26 min.", "r²SCAN+U single point (16 atoms, 384 k-points, spin-polarised): 4 s on one H100 GPU.", "r²SCAN+U search for the lowest filling of the orbitals, 2 runs (16 atoms, spin-polarised, light settings): 27 s (18 k-points) and 2.3 min (16 k-points) on 4 vCPUs.", "r²SCAN+U search for the lowest filling of the orbitals, 2 runs (32 atoms, spin-polarised, light settings): 17 s (12 k-points) and 32 s (8 k-points) on 16 vCPUs.", "r²SCAN+U relaxation, 5 runs (spin-polarised): from 4 s (16 atoms, 280 k-points, 2 steps) to 7 s (32 atoms, 60 k-points, 9 steps) on one H100 GPU, summing to 30 s.", "r²SCAN+U relaxation, 12 runs (spin-polarised): from 15 s (16 atoms, 252 k-points, 2 steps) to 4.3 min (32 atoms, 120 k-points, 2 steps) on 16 vCPUs, summing to 16 min.", "r²SCAN+U single point with band energies, 3 runs (32 atoms, 120 k-points, spin-polarised): from 39 s (bands at 25 k-points) to 84 s (bands at 131 k-points) on 16 vCPUs (Intel Xeon), summing to 3.0 min.", "Together these used 13 vCPU-hours and 34 s of an H100."]}}